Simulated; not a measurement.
{"formula": "KNO2", "space_group": "Cm", "property": "phonon spectrum", "method": {"name": "harmonic phonons by finite displacements in r²SCAN", "program": "The DFT code for the forces and phonopy 4.13 for the interpolation, with our own scripts for the force constants and sums", "known_error": "In our tests of r²SCAN on insulators without moments, the highest optical frequency at Γ, without any longitudinal shift, was typically 1.3% from the measured one (91 crystals) and the entropy at 298 K 1.2% (62), with nine in ten within about 6 and 4%, but one soft polar mode was 30% too low."}, "notes": ["The force constants are from frozen waves at 14 distinct wavevectors, on a superlattice that is at least 12 Å across.", "The LO–TO splitting is from Born charges and ε∞ found by perturbation theory with r²SCAN.", "The optical frequencies at Γ are without the shift of the longitudinal modes.", "The sums over the modes are given whether or not the crystal survives to each temperature, and leave out anharmonicity and thermal expansion.", "An instability between the calculated wavevectors could be missed, as could a weak one to a uniform strain.", "The Debye temperature is that of a Debye spectrum with the same mean frequency, and can lie far from the usual one, which rests on the sound waves.", "Wavevectors q are in the reciprocal axes of the conventional cell.", "The remaining notes are on the crystal's structure and ground state.", "The gap in r²SCAN is typically 20 to 30% too narrow, by our tests."], "caution": "Some of these results are doubtful; see the notes after them.", "structure": {"cell": {"a": 6.912, "b": 5.713, "c": 4.098, "beta": 116.6}, "sites": [["K", "2a", 0, 0, 0], ["N", "2a", 0.479, 0, 0.4173], ["O", "4b", 0.0757, 0.3143, 0.566]], "relaxed_in": "r²SCAN", "starting_structure": "a calculated one from the Materials Project"}, "values": {"has_imaginary_modes": false, "highest_frequency_cm-1": 1361, "optical_frequencies_at_gamma_cm-1": [87, 125, 135, 157, 170, 176, 824, 1243, 1355], "highest_longitudinal_frequency_at_gamma_cm-1": 1361, "frequencies_at_zone_boundary_cm-1": {"q = (1/2, 1/2, 0)": [33, 87, 91, 101, 132, 139, 156, 163, 181, 824, 1310, 1356], "q = (1/2, 1/2, 1/2)": [46, 52, 78, 107, 127, 153, 156, 171, 180, 825, 1269, 1355], "q = (1, 0, 1/2)": [48, 76, 86, 110, 125, 139, 151, 163, 178, 825, 1267, 1356], "q = (1, 0, 0)": [48, 53, 93, 102, 123, 136, 153, 157, 185, 825, 1287, 1356], "q = (0, 0, 1/2)": [70, 82, 94, 104, 135, 138, 153, 160, 189, 825, 1243, 1356]}, "dispersion_cm-1": {"(ζ, 0, 0)": {"ζ = 0": [0, 0, 0, 87, 128, 135, 170, 174, 213, 825, 1243, 1357], "ζ = 1/4*": [14, 23, 59, 90, 127, 133, 168, 173, 204, 825, 1250, 1357], "ζ = 1/2": [31, 42, 95, 107, 122, 127, 162, 164, 189, 825, 1265, 1357], "ζ = 3/4*": [46, 49, 100, 105, 124, 133, 155, 156, 186, 825, 1281, 1356], "ζ = 1": [48, 53, 93, 102, 123, 136, 153, 157, 185, 825, 1287, 1356]}, "(0, ζ, 0)": {"ζ = 0": [0, 0, 0, 97, 125, 135, 157, 176, 213, 824, 1355, 1361], "ζ = 1/4*": [9, 24, 54, 99, 111, 149, 158, 173, 199, 826, 1349, 1360], "ζ = 1/2": [35, 56, 93, 99, 119, 154, 164, 165, 173, 824, 1333, 1357], "ζ = 3/4*": [52, 67, 84, 111, 128, 139, 153, 160, 183, 823, 1304, 1356], "ζ = 1": [48, 53, 93, 102, 123, 136, 153, 157, 185, 825, 1287, 1356]}, "(0, 0, ζ)": {"ζ = 0": [0, 0, 0, 87, 129, 135, 160, 170, 227, 825, 1243, 1357], "ζ = 1/8*": [26, 28, 43, 86, 126, 135, 160, 170, 223, 825, 1243, 1356], "ζ = 1/4*": [51, 52, 81, 86, 122, 136, 159, 167, 210, 824, 1242, 1356], "ζ = 3/8*": [65, 73, 90, 103, 127, 136, 156, 162, 196, 825, 1243, 1356], "ζ = 1/2": [70, 82, 94, 104, 135, 138, 153, 160, 189, 825, 1243, 1356]}}, "density_of_states": {"bin_width_cm-1": 100, "percent_of_modes": [28, 46, 1, 0, 0, 0, 0, 0, 8, 0, 0, 0, 7, 10]}, "mean_frequency_cm-1": 378, "mean_frequency_by_element_cm-1": {"K": 119, "N": 610, "O": 391}, "debye_temperature_of_the_mean_frequency_K": 725, "widest_gap_cm-1": 595, "branch_groups": [{"branches": 9, "range_cm-1": [0, 227], "kinetic_energy_percent": {"O": 48, "K": 33, "N": 19}}, {"branches": 1, "range_cm-1": [822, 827], "kinetic_energy_percent": {"O": 82, "N": 18}}, {"branches": 2, "range_cm-1": [1241, 1361], "kinetic_energy_percent": {"N": 57, "O": 43}}], "zero_point_energy_meV_per_atom": 70.2, "vibrational_free_energy_meV_per_atom": {"50 K": 69, "100 K": 65, "200 K": 45, "298 K": 17, "600 K": -106, "1000 K": -322}, "vibrational_entropy_J_per_K_mol_atoms": {"50 K": 4.8, "100 K": 12.8, "200 K": 24.1, "298 K": 31.4, "600 K": 45.8, "1000 K": 57.5}, "isochoric_heat_capacity_J_per_K_mol_atoms": {"50 K": 8.3, "100 K": 14.5, "200 K": 17.7, "298 K": 19.1, "600 K": 22.0, "1000 K": 23.6}, "isochoric_specific_heat_at_298_K_J_per_g_K": 0.896, "mean_on_site_force_constant_N_per_m": {"K": 39, "N": 582, "O": 336}, "rms_displacement_along_one_axis_at_298_K_Å": null, "rms_displacement_along_one_axis_at_0_K_Å": null, "rms_displacement_by_axis_at_298_K_Å": null}, "measured": ["Measured on KNO2 (rhombic): heat capacity 25.67 cal/(mol K) (298 K).", "Measured on KNO2 (rhombic): heat capacity 25.67 cal/(mol K), or 26.85 J/(K·mol of atoms) (298 K).", "Measured on KNO2 (rhombic): standard entropy 36.35 cal/(mol K) (298 K).", "Measured on KNO2 (orthorhombic): standard entropy 152.09 J/(mol K) (298.15 K).", "Measured on KNO2 (rhombohedral, R-3m): standard entropy 152 J/(mol K) (298 K)."], "ground_state": {"method": "r²SCAN", "program": "dft", "energy_above_hull_meV_per_atom": 16, "magnetic_order": "none"}, "notes_on_the_results": {"notes": ["No mode is imaginary at the wavevectors that were calculated. Between them the interpolation dips to 23i cm⁻¹ in a few modes, which is probably its own error. Calculated directly at q = (1/8, 1/8, 0), where it gave 15i, the lowest mode is 11 cm⁻¹.", "The zone's boundary is listed only where a wave doubles the cell. The softest mode there has 52% of its kinetic energy on K and 41% on O, and moves the atoms mostly along c.", "The displacements are unsettled and may be far off, and the sums at 50 to 200 K are less sure than the rest, since they rest on the longest waves, which the interpolation makes too soft.", "The dispersion's lines are in the reciprocal axes of the conventional cell, and run from Γ up to the wave that doubles the primitive cell. A point with * is interpolated, which is least sure for the lowest branches, and can make a real mode imaginary. At ζ = 0 the longitudinal modes have their shift for that direction. Here the interpolation may well make the lowest modes too soft."]}, "run_times": {"this_property": ["r²SCAN single point, 135 runs: from 9 s (4 atoms, 256 k-points) to 25 s (16 atoms, 64 k-points) on 4 vCPUs (AMD EPYC), summing to 39 min.", "r²SCAN single point, 12 runs (32 atoms, 42 k-points): 14 to 20 s each on 16 vCPUs (AMD EPYC), summing to 3.2 min.", "r²SCAN DFPT permittivity and Born charges with their ground state (4 atoms, 120 k-points, further k-points of its own for the field's response): 11 s on 4 vCPUs (AMD EPYC).", "phonopy, phonon spectrum and thermal properties from given force constants (4 atoms): 2 s on 4 vCPUs (Intel Xeon).", "phonopy, phonon density of states from given force constants (4 atoms): 2 s on 4 vCPUs (Intel Xeon).", "phonopy, phonon dispersion from given force constants (4 atoms): 1 s on 4 vCPUs (Intel Xeon).", "Together these used 3.5 vCPU-hours."]}}